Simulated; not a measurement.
{"formula": "LiCeMg2Ge2", "space_group": "P-3m1", "property": "band gap", "method": {"name": "HSE06, without phonons or spin–orbit coupling", "program": "dft", "known_error": "In our tests HSE06 closed several narrow gaps, of up to 0.3 eV, and an optical one of 0.75 eV. A zero can also be false where the real crystal has a lower symmetry."}, "notes": ["The remaining notes are on the crystal's structure and ground state.", "r²SCAN leaves the 4f electron of trivalent Ce at the Fermi level, which can make an insulator a metal. A partly filled 4f shell has several states in r²SCAN, and a calculation can end in one that is up to 0.1 eV per atom above the lowest.", "r²SCAN can give a metal moments that are too large, or that the real one lacks, and can choose the wrong order."], "caution": "The crystal's structure or ground state is in some doubt; see the notes after the results.", "values": {"band_gap_eV": 0.0}, "structure": {"cell": {"a": 4.51, "c": 7.191}, "sites": [["Li", "1a", 0, 0, 0], ["Ce", "1b", 0, 0, 0.5], ["Mg", "2d", "1/3", "2/3", 0.1501], ["Ge", "2d", "1/3", "2/3", 0.7493]], "relaxed_in": "r²SCAN", "starting_structure": "a calculated one from the Alexandria database"}, "ground_state": {"method": "r²SCAN", "program": "dft", "energy_above_hull_meV_per_atom": 0, "band_gap_eV": 0.0, "magnetic_order": "antiferromagnetic", "kind_of_order_is_decided_in_this_method": false}, "notes_on_the_results": {"notes": ["The valence and conduction bands overlap, by at least 0.32 eV.", "The remaining notes are on the crystal's structure and ground state.", "The magnetic order is undecided, since the lowest states are too close to rank with confidence."]}, "run_times": {"this_property": ["HSE06 single point with band energies, with its SCF unconverged (12 atoms, 72 k-points, bands at 8 k-points, spin-polarised): 78 s on 16 vCPUs (AMD EPYC).", "HSE06 single point with band energies, 2 runs (12 atoms, 72 k-points, bands at 8 k-points, spin-polarised): 6.5 to 10 min each on 16 vCPUs (AMD EPYC).", "PBEsol+U single point, 2 runs (12 atoms, 12 k-points, spin-polarised): 6 to 53 s each on 4 vCPUs (AMD EPYC).", "PBEsol+U search for the lowest filling of the orbitals (12 atoms, 12 k-points, spin-polarised, light settings): 15 s on 4 vCPUs (AMD EPYC).", "Together these used 4.9 vCPU-hours."]}}